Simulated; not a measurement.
{"formula": "RbI2Br4", "space_group": "Fddd", "property": "Bader charges", "method": {"name": "r²SCAN+rVV10, with Bader's analysis of the density", "program": "our DFT code", "known_error": "In our tests on over 100 crystals, our DFT code's and VASP's mean charges of an element differed by 0.01 e in the median, and by about 0.3 e at most, in perchlorates, where our DFT code's match a calculation with all the electrons."}, "notes": ["A Bader charge is not an oxidation state: in a salt it's usually smaller, and in an alloy it also counts how the atoms share the space.", "Our own script averages the atoms' charges, and gives any maximum of the density on a bond between two like atoms of a non-metal or metalloid to those atoms.", "Electrons between the atoms, as in an electride, count as an atom's unless the density has a maximum there.", "The values leave out spin–orbit coupling.", "The remaining notes are on the crystal's structure and ground state.", "The crystal's relaxation began in space group C2/c with 14 atoms in the primitive cell, and ended within 0.03 Å of the higher symmetry of space group Fddd."], "caution": "The crystal's structure or ground state is in some doubt; see the notes after the results.", "structure": {"origin_choice": 2, "cell": {"a": 8.326, "b": 15.921, "c": 17.15}, "sites": [["Rb", "8a", 0.125, 0.125, 0.125], ["I", "16d", 0.5, 0.5, 0.5], ["Br", "32h", 0.0576, 0.0053, 0.2932]], "relaxed_in": "r²SCAN+rVV10", "starting_structure": "a calculated one from the Alexandria database"}, "values": {"mean_charges_e": {"Rb": 0.87, "I": 0.37, "Br": -0.4}, "mean_basin_volumes_Å3": {"Rb": 29.2, "I": 40.9, "Br": 39.1}}, "ground_state": {"method": "r²SCAN+rVV10", "program": "our DFT code", "energy_above_hull_meV_per_atom": 100, "magnetic_order": "none"}, "notes_on_the_results": {"notes": ["The basins leave out 6% of the cell, where the density is under 0.001 electrons per bohr³.", "The remaining notes are on the crystal's structure and ground state.", "In our runs, under 1% of the halogen-rich crystals that began from a measured structure were metals without moments. So the real crystal may distort, split its valences or take moments, and have a gap, though HSE06 seldom opened one in such a metal's own structure."]}, "run_times": {"this_property": ["Our DFT code, r²SCAN+rVV10 single point with Bader charges (14 atoms, 192 k-points): 31 s on 16 vCPUs (Intel Xeon)."]}}